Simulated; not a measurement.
{"material": "Au(111) on TiO₂(101) (anatase structure)", "family": "metal films on oxides and halides", "design": {"metal": "Au(111)", "substrate": "anatase(101)"}, "interface": "Au(111) on TiO₂(101) (anatase structure)", "metal_structure": "fcc", "model": "A clean film on a clean face, at 0 K. It is strained to a common cell with at least six of its atoms to a layer, and never to a smaller one or a multiple of that, even where the two lattices match, so it usually meets the face at many different sites. The work of adhesion is the work to part them, or twice the metal's surface energy if that is less. The contact angle follows from it by the Young–Dupré equation.", "method": "r²SCAN+rVV10 with PAW at 450 eV, in the DFT code. The learned potential PET-MAD searched for the face's reconstruction and the film's placing, and DFT relaxed the lowest that it found, with the ceramic's lower half held and the film's outer layers rigid. There is no dipole correction. Each material's crystal and surface energy, and an insulator's band edges, were calculated once beforehand, and aren't among this design's timed runs.", "check_against_measurements": {"summary": "The work of adhesion was compared with published wetting, mostly read at second hand (Harding 1970, Ogino 1973, Li 1992, Gladkikh 2015, and others). Nearly all is of liquid drops, whose works were divided by 0.78, the median ratio of the liquids' measured tensions to the calculated surface energies. On 46 pairs, changes were 0.73 J/m² off, against 0.84 for predicting none, but changes of substrate alone were no better than predicting none, and Fe, Co and Ni on silica came out about 1 J/m² too low. So the least change is supported only for a change of metal. A single contact angle, fitted to all pairs, does better, at 0.60. Pairs that reacted in the laboratory were left out, though some are allowed here, such as Ti on MgO. The angle was not scored, and the height and the barrier are unchecked. Three pairs that were found later, on Y₂O₃ and BaTiO₃, were missed by 0.4 to 0.6 J/m², and leave those figures nearly as they are. Only 16 of the listed crystals were compared, so the rest are unchecked, as are films of Sb, Bi and compounds.", "properties": {"work of adhesion": {"bar": "missed, with an error in a change of 0.73 J/m² where at most 0.45 was allowed, and 73% of signs right where 80% were needed", "least_change_taken_as_resolved": "0.8 J/m²"}}, "failed": {"a work of adhesion's change between two substrates": "an error in a change of 0.68 J/m², against a bar of 0.45 and 0.60 for predicting no change"}}, "warnings": ["A barrier below about 1 eV may be no barrier at all, since r²SCAN's Fermi level stops near its own conduction edge, which lies up to 0.8 eV below HSE06's.", "There is no Hubbard U, and no spin unless the metal is a magnet, so electrons that pass to the oxide's cations are poorly described."], "work_of_adhesion_J_per_m2": 0.58, "work_to_part_J_per_m2": 0.58, "work_to_part_before_sides_relax_J_per_m2": 0.62, "work_to_part_by_PET_MAD_J_per_m2": 0.13, "given_back_as_sides_relax_J_per_m2": {"film": 0.0, "ceramic": 0.04}, "contact_angle_degrees": 122, "metal_surface_energy_J_per_m2": 1.22, "ceramic_surface_energy_mean_of_both_faces_J_per_m2": 0.91, "first_layer_above_highest_ceramic_atom_angstrom": 2.33, "first_layer_to_nearest_ceramic_atom": {"Au–O": {"least_angstrom": 2.36, "mean_angstrom": 2.9, "film_atoms": 8, "film_atoms_near_the_least": 3, "near_means_within_angstrom": 0.35}, "Au–Ti": {"least_angstrom": 3.23, "mean_angstrom": 3.59, "film_atoms": 8, "film_atoms_near_the_least": 4, "near_means_within_angstrom": 0.35}}, "in_the_top_angstrom_of_a_cell_of_the_bare_face": "2 O and 1 Ti", "area_angstrom2": 58.0, "film_principal_strains": [0.0204, -0.0233], "angle_as_laid_between_film_shortest_in_plane_bond_and_face_shortest_repeat_degrees": 0.0, "k_mesh": [4, 4, 1], "electron_barrier_with_HSE06_edges_eV": 0.37, "ceramic_HSE06_gap_on_its_mesh_eV": 3.67, "barrier_range_over_the_middle_atoms_eV": 0.22, "barrier_definition": "The bulk's HSE06 conduction edge, lined up on the electrostatic potential at the slab's middle atoms, less the slab's r²SCAN+rVV10 Fermi level. The range is the span of those atoms' line-ups. That span is between single sites of a thin, relaxed slab, and isn't the mean's error. In 173 test designs the innermost atoms alone moved the mean by at most about 0.25 eV.", "bulk_HSE06_and_r2SCAN_edges_seconds_on_16_CPUs": 140, "structure_relaxed_by_PET_MAD": {"cell_angstrom": [[-6.766, -3.543, 0.0], [2.85, -7.086, 0.0], [0.0, 0.0, 30.086]], "elements": ["O", "O", "O", "Ti", "Ti", "Ti", "O", "O", "O", "O", "O", "O", "Ti", "Ti", "Ti", "O", "O", "O", "O", "O", "O", "Ti", "Ti", "Ti", "O", "O", "O", "O", "O", "O", "Ti", "Ti", "Ti", "O", "O", "O", "O", "O", "O", "Ti", "Ti", "Ti", "O", "O", "O", "O", "O", "O", "Ti", "Ti", "Ti", "O", "O", "O", "Au", "Au", "Au", "Au", "Au", "Au", "Au", "Au", "Au", "Au", "Au", "Au", "Au", "Au", "Au", "Au", "Au", "Au", "Au", "Au", "Au", "Au", "Au", "Au", "Au", "Au", "Au", "Au", "Au", "Au", "Au", "Au"], "positions_angstrom": [[-2.607, -5.076, 5.5], [-1.302, -1.533, 5.5], [-3.912, -8.618, 5.5], [-4.117, -4.518, 6.312], [0.039, -8.061, 6.312], [1.344, -4.518, 6.312], [-5.259, -6.11, 6.119], [-3.954, -2.567, 6.119], [0.202, -6.11, 6.119], [-5.957, -3.84, 6.902], [-1.802, -7.383, 6.902], [-0.496, -3.84, 6.902], [-0.19, -1.941, 6.95], [-2.801, -9.027, 6.95], [-1.495, -5.484, 6.95], [-3.273, -4.829, 7.853], [-1.968, -1.286, 7.853], [-4.579, -8.372, 7.853], [0.14, -2.063, 8.957], [-2.471, -9.149, 8.957], [-1.166, -5.606, 8.957], [-2.85, -4.986, 9.723], [-1.545, -1.443, 9.723], [-4.156, -8.528, 9.723], [-3.851, -6.629, 9.87], [-2.546, -3.086, 9.87], [1.61, -6.629, 9.87], [-4.602, -4.34, 10.409], [-0.446, -7.883, 10.404], [0.859, -4.34, 10.409], [-5.636, -5.972, 10.5], [-4.332, -2.428, 10.501], [-0.177, -5.972, 10.501], [-0.515, -1.824, 11.341], [-3.125, -8.909, 11.339], [-1.821, -5.367, 11.339], [-5.182, -6.138, 12.435], [-3.875, -2.588, 12.436], [0.276, -6.144, 12.436], [-0.17, -1.955, 13.337], [-2.774, -9.044, 13.344], [-1.468, -5.499, 13.343], [-6.63, -3.595, 13.394], [-2.469, -7.139, 13.407], [-1.168, -3.593, 13.394], [-3.187, -4.863, 14.143], [-1.882, -1.319, 14.142], [-4.492, -8.405, 14.143], [-4.303, -6.462, 13.949], [-3.0, -2.919, 13.95], [1.156, -6.461, 13.95], [0.933, -2.358, 14.808], [-1.686, -9.46, 14.806], [-0.368, -5.882, 14.807], [-2.196, -10.267, 17.36], [-3.184, -12.921, 17.337], [-4.104, -8.052, 17.368], [-6.068, -13.37, 17.346], [-4.154, -15.581, 17.357], [-5.087, -10.706, 17.349], [-7.043, -16.029, 17.366], [-7.981, -11.154, 17.38], [-2.51, -8.65, 19.809], [-3.481, -11.31, 19.776], [-1.575, -13.517, 19.792], [-6.376, -11.749, 19.804], [-4.458, -13.962, 19.775], [-5.403, -9.093, 19.799], [-7.358, -14.4, 19.799], [-5.445, -16.615, 19.808], [-2.832, -7.034, 22.219], [-3.811, -9.691, 22.219], [-1.896, -11.905, 22.219], [-6.704, -10.134, 22.219], [-4.79, -12.348, 22.219], [-2.875, -14.562, 22.219], [-7.683, -12.791, 22.219], [-5.769, -15.005, 22.219], [-2.208, -10.281, 24.586], [-3.187, -12.938, 24.586], [-4.123, -8.067, 24.586], [-6.081, -13.381, 24.586], [-4.166, -15.596, 24.586], [-5.102, -10.724, 24.586], [-7.06, -16.038, 24.586], [-7.995, -11.167, 24.586]]}, "structure_relaxed_by_DFT": {"cell_angstrom": [[-6.766, -3.543, 0.0], [2.85, -7.086, 0.0], [0.0, 0.0, 30.086]], "elements": ["O", "O", "O", "Ti", "Ti", "Ti", "O", "O", "O", "O", "O", "O", "Ti", "Ti", "Ti", "O", "O", "O", "O", "O", "O", "Ti", "Ti", "Ti", "O", "O", "O", "O", "O", "O", "Ti", "Ti", "Ti", "O", "O", "O", "O", "O", "O", "Ti", "Ti", "Ti", "O", "O", "O", "O", "O", "O", "Ti", "Ti", "Ti", "O", "O", "O", "Au", "Au", "Au", "Au", "Au", "Au", "Au", "Au", "Au", "Au", "Au", "Au", "Au", "Au", "Au", "Au", "Au", "Au", "Au", "Au", "Au", "Au", "Au", "Au", "Au", "Au", "Au", "Au", "Au", "Au", "Au", "Au"], "positions_angstrom": [[-2.607, -5.076, 5.5], [-1.302, -1.533, 5.5], [-3.912, -8.618, 5.5], [-4.117, -4.518, 6.312], [0.039, -8.061, 6.312], [1.344, -4.518, 6.312], [-5.259, -6.11, 6.119], [-3.954, -2.567, 6.119], [0.202, -6.11, 6.119], [-5.957, -3.84, 6.902], [-1.802, -7.383, 6.902], [-0.496, -3.84, 6.902], [-0.19, -1.941, 6.95], [-2.801, -9.027, 6.95], [-1.495, -5.484, 6.95], [-3.273, -4.829, 7.853], [-1.968, -1.286, 7.853], [-4.579, -8.372, 7.853], [0.14, -2.063, 8.957], [-2.471, -9.149, 8.957], [-1.166, -5.606, 8.957], [-2.85, -4.986, 9.723], [-1.545, -1.443, 9.723], [-4.156, -8.528, 9.723], [-3.851, -6.629, 9.87], [-2.546, -3.086, 9.87], [1.61, -6.629, 9.87], [-4.605, -4.339, 10.408], [-0.449, -7.882, 10.404], [0.856, -4.34, 10.408], [-5.632, -5.973, 10.509], [-4.328, -2.429, 10.515], [-0.173, -5.973, 10.515], [-0.525, -1.819, 11.329], [-3.137, -8.904, 11.329], [-1.832, -5.361, 11.329], [-5.197, -6.134, 12.434], [-3.892, -2.583, 12.439], [0.258, -6.141, 12.439], [-0.208, -1.936, 13.306], [-2.81, -9.029, 13.313], [-1.502, -5.478, 13.312], [-6.672, -3.58, 13.373], [-2.506, -7.126, 13.386], [-1.211, -3.578, 13.372], [-3.215, -4.855, 14.123], [-1.917, -1.307, 14.105], [-4.518, -8.394, 14.124], [-4.333, -6.453, 13.965], [-3.032, -2.91, 13.982], [1.125, -6.451, 13.981], [0.885, -2.34, 14.783], [-1.743, -9.455, 14.788], [-0.413, -5.846, 14.788], [-2.187, -10.289, 17.138], [-3.177, -12.937, 17.138], [-4.083, -8.063, 17.108], [-6.067, -13.395, 17.084], [-4.143, -15.594, 17.136], [-5.078, -10.712, 17.084], [-7.03, -16.058, 17.107], [-7.955, -11.176, 17.171], [-2.525, -8.648, 19.526], [-3.497, -11.305, 19.499], [-1.591, -13.518, 19.502], [-6.38, -11.754, 19.514], [-4.476, -13.966, 19.498], [-5.416, -9.094, 19.505], [-7.372, -14.403, 19.505], [-5.461, -16.618, 19.525], [-2.876, -7.008, 21.864], [-3.855, -9.665, 21.864], [-1.941, -11.88, 21.864], [-6.749, -10.108, 21.864], [-4.834, -12.322, 21.864], [-2.92, -14.537, 21.864], [-7.728, -12.765, 21.864], [-5.813, -14.98, 21.864], [-2.253, -10.256, 24.231], [-3.232, -12.913, 24.231], [-4.167, -8.041, 24.231], [-6.125, -13.356, 24.231], [-4.21, -15.57, 24.231], [-5.146, -10.699, 24.231], [-7.104, -16.013, 24.231], [-8.04, -11.142, 24.231]]}, "run_times": ["search of a film's placings with PET-MAD (86 atoms): 56 s on 16 vCPUs (AMD EPYC).", "r²SCAN+rVV10 relaxation of a slab, 5 runs (32 to 86 atoms): 68 to 296 s each on 16 vCPUs (AMD EPYC, Intel Xeon).", "r²SCAN+rVV10 levels of a slab (86 atoms): 106 s on 16 vCPUs (AMD EPYC)."]}